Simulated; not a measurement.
{"title": "On bare amorphous Al₂O₃, one Al atom takes 3 CH₃COO", "sort": "removal by an acid", "process": "A model of a step in thermal atomic layer etching. Materials and reagents are varied systematically, so this pair needn't be a known or workable etch.", "surface": "bare amorphous Al₂O₃. The reacting atom is one of the top Al atoms, chosen for its low coordination. It starts with 3 O as neighbours.", "notation": "Each energy is that of its equation's right side less the left, so it's negative where energy is released. What isn't in square brackets is a gas.", "series": [{"series": "On oxides, a metal atom takes 3 CH₃COO", "what_changes": "the surface", "here": "bare amorphous Al₂O₃"}, {"series": "On bare amorphous Al₂O₃, one Al atom takes 3 of an anionic ligand", "what_changes": "the ligand", "here": "CH₃COO"}, {"series": "On bare amorphous Al₂O₃, one Al atom takes one CH₃COO after another", "what_changes": "their number", "here": 3}, {"series": "On oxides, a metal atom takes as many CH₃COO as its valence", "what_changes": "the surface", "here": "bare amorphous Al₂O₃"}], "method": {"slab": "The slab was cut from a glass that the learned potential PET-MAD-S 1.6 quenched from the melt, and that r²SCAN+rVV10 relaxed to zero stress. Its lower part is held, and carries three split water molecules. That potential placed the water, and annealed the slab, and r²SCAN+rVV10 then chose among several forms. For this record DFT relaxed all but the 52 held atoms of the slab's 99 (Al₃₆H₆O₅₇), in a periodic cell of 10.36 by 10.70 Å at 90° (1.11 nm²) that is 30 Å high.", "dft": "Plane-wave PAW DFT in our DFT code, with a cutoff of 570 eV (around which the plane waves fade out), the Γ point alone, Gaussian smearing of 0.02 eV and a dipole correction. Each gas is one molecule in a box, at the same cutoff. Structures were converged on r²SCAN+rVV10's own forces, to 0.03 eV/Å unless a doubt says otherwise, by our optimiser, in which a learned potential only chooses the next point. Each energy is then a single point with a search for lower electronic states, magnetic ones included. The values in HSE06-D3(BJ), rev-vdW-DF2, RPBE and ωB97M-V are such single points on r²SCAN+rVV10's structures, and not those methods' own minima or saddles. RPBE has no dispersion term, so can put a state that dispersion binds, as it does a large adsorbed molecule, far too high.", "search": "Each changed surface was searched with the potential PET-MAD-S 1.6, learned from r²SCAN without spin, with D3(BJ) added, in 528 to 720 relaxations from random starts, short hot dynamics, ligands placed anew, hops of anions and hops of protons. Only forms in which every ligand is whole and bonded to the reacting atom, and no other metal atom has moved by over 1.6 Å, were counted. Those counts include a deeper search, from new starts and with more moves of anions, for the surface with 2 CH₃COO on its Al atom and 2 H on its O atoms, the surface with 3 CH₃COO on its Al atom and 3 H on its O atoms and the surface without its Al atom and with 3 H in its place. For the surface with 2 CH₃COO on its Al atom and 2 H on its O atoms, DFT also relaxed a form that was found from another start. For the surface with 3 CH₃COO on its Al atom and 3 H on its O atoms, DFT also relaxed a form that was found from another start. The vacancy was also searched without the limit on moves, which gained 0.1 eV at most. Molecules' shapes and spins were searched with the learned potential OrbMol-v2. DFT relaxed the lowest one or few of each, and its own lowest is given. A lower form may exist."}, "known_errors": ["This sort missed our check against whether acetylacetone etches oxide powders continuously, a little or not at all, which tests only an order. Over 9 cases, the energy of an atom's whole removal from one flat face in r²SCAN+rVV10 put 7 of 20 like pairs (35%) in the measured order, where the mark was 75% and chance gives 50%. So these energies alone don't tell which oxides an acid etches. No other acid was tested. Split afterwards, 4 of 6 pairs of one valence were right, but only 3 of the other 14. The likely reason is that these energies lack the entropy of the gas that is used up, and so favour a metal that takes more ligands.", "A search with twice the effort and another seed led DFT to a form of one of the changed surfaces over 0.1 eV lower in 11 of 46 repeated cases (by up to 1.33 eV). Those repeats were made without any deeper search. On halides, slabs with 1.5 to 2.1 times the atoms changed 12 cases' energies by 0.076 eV on average (2.1% of their mean size), and by at most 0.22. VASP, on the same structures and where it found the same total moments, changed 26 cases' energies by 0.035 eV on average (1.3% of their mean size), and by at most 0.18. A finer k-mesh changed 24 cases' energies by 0.007 eV on average (0.2% of their mean size), and by at most 0.08.", "With two or more ligands on the atom, one search alone can miss a far lower form. ", "Molecules and crystals passed our check of the changes between like cases, against measured or tabulated enthalpies, which include the vibrations that these energies lack. r²SCAN+rVV10's mean errors, with their shares of the enthalpies' mean size, were 0.17 eV (5%) for 19 sublimations of halides, 0.10 eV (9%) for 13 gaseous dimers and adducts, 0.31 eV (33%) for 9 gas reactions that each exchange two to four F for Cl (half of it from InF₃ alone) and 0.33 eV (35%) for 4 reactions that form gaseous acetylacetonates. In the first two groups its values mostly lie above the enthalpies. On r²SCAN+rVV10's structures the four shares were 4, 8, 50 and 52% in HSE06-D3(BJ); 11, 10, 39 and 46% in rev-vdW-DF2; 43, 42, 41 and 53% in RPBE; 4, 5, 35 and 24% in ωB97M-V.", "Energies are electronic ones, extrapolated to no smearing, with no zero-point, thermal or entropy terms and no spin–orbit coupling. They hold for this slab and coverage, and the slab's size wasn't varied for this case.", "These are differences between minima. No barrier was calculated, nor any decomposition of the ligands, and each gas is the one written molecule, though some would condense or form larger ones."], "doubts": ["This is one patch of 1.1 nm² of one glass, whose sites differ from each other and from other patches'.", "Some of these results are doubtful; see the notes after them."], "values": [{"quantity": "energy to take up the last ligand from its acid", "definition": "[the surface with 2 CH₃COO on its Al atom and 2 H on its O atoms] + CH₃COOH → [the surface with 3 CH₃COO on its Al atom and 3 H on its O atoms]", "eV": {"r²SCAN+rVV10": -1.6, "HSE06-D3(BJ)": -1.49, "rev-vdW-DF2": -1.27, "RPBE": -0.4, "ωB97M-V": -1.57}, "agreement": "The 4 methods with dispersion agree on the sign, and span 0.33 eV, or 21% of r²SCAN+rVV10's value. RPBE, without dispersion, has the same sign as r²SCAN+rVV10."}, {"quantity": "energy for the atom to leave with its ligands", "definition": "[the surface with 3 CH₃COO on its Al atom and 3 H on its O atoms] → [the surface without its Al atom and with 3 H in its place] + Al(CH₃COO)₃", "eV": {"r²SCAN+rVV10": 4.52, "HSE06-D3(BJ)": 4.48, "rev-vdW-DF2": 4.06, "RPBE": 2.29, "ωB97M-V": 4.63}, "agreement": "The 4 methods with dispersion agree on the sign, and span 0.57 eV, or 13% of r²SCAN+rVV10's value. RPBE, without dispersion, has the same sign as r²SCAN+rVV10."}, {"quantity": "energy of the whole removal from this site", "definition": "[the starting surface] + 3 CH₃COOH → [the surface without its Al atom and with 3 H in its place] + Al(CH₃COO)₃", "eV": {"r²SCAN+rVV10": -3.18, "HSE06-D3(BJ)": -2.87, "rev-vdW-DF2": -2.83, "RPBE": -2.24, "ωB97M-V": -3.01}, "agreement": "The 4 methods with dispersion agree on the sign, and span 0.35 eV, or 11% of r²SCAN+rVV10's value. RPBE, without dispersion, has the same sign as r²SCAN+rVV10."}], "notes": ["With 2 CH₃COO, 1 proton lies under the surface, and no way there was calculated. So that state's energy isn't that of binding on top.", "With 2 CH₃COO, 1 of the surface's own O has changed site. That state's energy includes this, on which the methods can differ much.", "With 3 CH₃COO, 1 proton lies under the surface, and no way there was calculated. So that state's energy isn't that of binding on top.", "With 3 CH₃COO, 1 of the surface's own O has changed site. That state's energy includes this, on which the methods can differ much.", "Around the vacancy, 1 of the surface's own O has changed site. That state's energy includes this, on which the methods can differ much."], "states": {"about": "All of these are r²SCAN+rVV10's, unless a key names another method. An atom's number is its place in the cell, and a bonded neighbour is any atom within about 1.3 times the sum of the covalent radii. A slab's gap and edges are those of the whole thin slab at its k-points, surface states and underside included, so they aren't the material's own. Where a molecule has no bound empty level, its LUMO is a state of its box. The dipole is the whole cell's, and is positive where its positive end is on top. Numbers differ from state to state. Positions are those of the reacting atom, its ligands and their bonded neighbours, or of the atoms around a vacancy, with the vacuum along +z.", "each": [{"state": "the starting surface", "formula": "Al₃₆H₆O₅₇", "bonded_neighbours_Å": {"Al88": "O71 1.67, O82 1.67, O61 1.76"}, "bonds_that_tie_it_to_the_surface_Å": {"Al88": [1.67, 1.67, 1.76]}, "bader_charges_e": {"Al88": 2.54}, "gap_eV": {"r²SCAN+rVV10": 4.33, "HSE06-D3(BJ)": 5.39}, "band_edges_from_the_vacuum_eV": {"r²SCAN+rVV10": {"highest_filled": -7.2, "lowest_empty": -2.87}, "HSE06-D3(BJ)": {"highest_filled": -8.03, "lowest_empty": -2.64}}, "dipole_e_Å": -0.65, "positions_Å": "O61 0.70 5.59 14.79; O71 -1.60 6.80 16.09; O82 1.18 8.15 15.52; Al88 -0.02 6.99 15.59"}, {"state": "the surface with 2 CH₃COO on its Al atom and 2 H on its O atoms", "formula": "Al₃₆C₄H₁₄O₆₁", "other_starts_relaxed_by_dft_lie_higher_by_eV": [0.36, 1.37, 1.59, 1.59, 1.64], "bonded_neighbours_Å": {"Al88": "O82 1.77, O112 1.81, O61 1.83, O102 1.89, O90 1.90", "H100": "O61 0.96", "H101": "O69 0.96"}, "bonds_that_tie_it_to_the_surface_Å": {"Al88": [1.77, 1.83, 1.9]}, "ligands'_bonds_to_metal_atoms_Å": ["CH₃COO: O102–Al88 1.89, O105–Al73 1.80", "CH₃COO: O109–Al75 1.85, O112–Al88 1.81"], "rise_from_its_starting_place_Å": 0.74, "bader_charges_e": {"Al88": 2.6, "O102": -1.36, "O105": -1.4, "O109": -1.37, "O112": -1.38, "sum over the ligands": -1.77}, "gap_eV": {"r²SCAN+rVV10": 4.22, "HSE06-D3(BJ)": 5.49}, "dipole_e_Å": 0.49}, {"state": "the surface with 3 CH₃COO on its Al atom and 3 H on its O atoms", "formula": "Al₃₆C₆H₁₈O₆₃", "other_starts_relaxed_by_dft_lie_higher_by_eV": [0.36, 0.74, 0.89, 1.59, 1.66, 1.84, 1.95], "bonded_neighbours_Å": {"Al88": "O61 1.87, O82 1.88, O113 1.89, O120 1.90, O103 1.91, O90 1.94", "H100": "O61 0.96", "H101": "O69 0.96", "H102": "O71 0.96"}, "bonds_that_tie_it_to_the_surface_Å": {"Al88": [1.87, 1.88, 1.94]}, "ligands'_bonds_to_metal_atoms_Å": ["CH₃COO: O103–Al88 1.91, O106–Al73 1.79", "CH₃COO: O110–Al75 1.85, O113–Al88 1.89", "CH₃COO: O117–Al89 1.95, O120–Al88 1.90"], "rise_from_its_starting_place_Å": 0.89, "bader_charges_e": {"Al88": 2.61, "O103": -1.33, "O106": -1.41, "O110": -1.38, "O113": -1.35, "O117": -1.34, "O120": -1.35, "sum over the ligands": -2.65}, "gap_eV": {"r²SCAN+rVV10": 4.41, "HSE06-D3(BJ)": 5.49}, "band_edges_from_the_vacuum_eV": {"r²SCAN+rVV10": {"highest_filled": -5.96, "lowest_empty": -1.55}, "HSE06-D3(BJ)": {"highest_filled": -6.79, "lowest_empty": -1.3}}, "dipole_e_Å": 0.14, "positions_Å": "O61 -1.31 6.89 15.91; O69 4.41 3.26 12.50; O71 -2.96 2.25 16.08; Al73 2.98 8.31 14.69; Al75 -1.19 2.55 15.46; O82 0.77 5.53 14.85; Al88 -0.15 5.54 16.49; Al89 -2.65 5.73 15.25; O90 -1.38 4.37 15.55; H100 -0.91 7.43 15.22; H101 4.66 2.62 11.82; H102 -3.16 2.51 16.98; O103 0.95 6.82 17.38; C104 1.43 7.88 16.94; C105 1.92 8.92 17.89; O106 1.49 8.13 15.68; H107 2.00 8.53 18.90; H108 2.86 9.34 17.53; H109 1.19 9.74 17.86; O110 -0.22 2.28 17.01; C111 0.78 2.96 17.41; C112 1.84 2.22 18.15; O113 0.95 4.18 17.20; H114 2.54 2.91 18.63; H115 1.39 1.55 18.88; H116 2.39 1.60 17.44; O117 -3.21 5.66 17.12; C118 -2.45 5.55 18.12; C119 -3.07 5.57 19.49; O120 -1.19 5.41 18.07; H121 -4.15 5.62 19.43; H122 -2.69 6.44 20.03; H123 -2.75 4.69 20.05"}, {"state": "CH₃COOH", "formula": "C₂H₄O₂", "bonded_neighbours_Å": {"H1": "O2 0.97"}, "bader_charges_e": {"H1": 0.59, "O5": -1.23}}, {"state": "the surface without its Al atom and with 3 H in its place", "formula": "Al₃₅H₉O₅₇", "other_starts_relaxed_by_dft_lie_higher_by_eV": [0.63, 0.64, 0.72, 0.78, 0.79], "bonded_neighbours_Å": {"H99": "O71 0.96", "H100": "O82 1.01", "H101": "O61 0.96", "O61": "H101 0.96, Al73 1.76", "O82": "H100 1.01, Al80 1.75, Al54 1.78", "Al54": "O79 1.78, O82 1.78, O56 1.88, O42 1.93, O89 1.96", "Al80": "O69 1.67, O82 1.75, O46 1.79, O76 1.82", "Al73": "O85 1.70, O61 1.76, O57 1.81, O76 1.83", "Al88": "O89 1.73, O56 1.75, O81 1.78, O78 1.82", "Al75": "O89 1.80, O71 1.81, O77 1.82, O79 1.85, O67 1.91", "Al63": "O48 1.81, O79 1.82, O66 1.86, O52 1.86, O77 1.94"}, "gap_eV": {"r²SCAN+rVV10": 4.41, "HSE06-D3(BJ)": 5.43}, "dipole_e_Å": -0.17, "positions_Å": "Al54 9.90 4.70 13.91; O61 11.55 8.04 15.50; Al63 10.73 1.31 13.69; O71 7.02 2.21 15.61; Al73 13.11 8.31 14.74; Al75 8.63 2.67 14.93; Al80 12.75 5.33 14.39; O82 11.09 5.69 14.79; Al88 7.49 5.47 14.79; H99 6.67 2.26 16.50; H100 10.97 6.64 15.09; H101 11.05 8.84 15.70"}, {"state": "Al(CH₃COO)₃", "formula": "AlC₆H₉O₆", "bonded_neighbours_Å": {"Al1": "O2 1.91, O12 1.91, O16 1.91, O19 1.92, O9 1.92, O5 1.92, C10 2.25, C3 2.25, C17 2.26"}, "bader_charges_e": {"Al1": 2.58, "O2": -1.33, "O5": -1.33, "O9": -1.33, "O12": -1.33, "O16": -1.33, "O19": -1.33}, "homo_lumo_gap_eV": {"r²SCAN+rVV10": 6.48, "HSE06-D3(BJ)": 7.86}, "positions_Å": "Al1 8.79 10.17 10.18; O2 7.61 8.72 10.59; C3 8.61 8.11 11.08; C4 8.47 6.77 11.70; O5 9.72 8.72 11.03; H6 7.99 6.88 12.67; H7 7.82 6.14 11.08; H8 9.44 6.31 11.84; O9 7.48 11.52 9.82; C10 7.61 11.89 11.03; C11 6.85 13.04 11.60; O12 8.45 11.23 11.73; H13 6.44 12.76 12.56; H14 6.07 13.36 10.92; H15 7.55 13.86 11.77; O16 9.20 9.69 8.37; C17 10.17 10.51 8.42; C18 11.10 10.70 7.28; O19 10.32 11.13 9.53; H20 11.92 9.98 7.39; H21 10.60 10.50 6.34; H22 11.53 11.70 7.30"}]}, "notes_on_the_results": {"doubts": ["In the surface with 3 CH₃COO on its Al atom and 3 H on its O atoms the ligands come within 2.7 Å of their periodic images, so its energy is that of a crowded layer."]}, "run_times": ["r²SCAN+rVV10 relaxation in our DFT code, with the learned potential PET-MAD choosing the steps, 27 runs (99 to 123 atoms): 27 to 202 s each on 16 vCPUs (AMD EPYC, AMD EPYC 9755, Intel Xeon, Intel Xeon 6975P-C).", "r²SCAN+rVV10 single point in our DFT code, with a search for lower electronic states, 27 runs (99 to 123 atoms): 37 to 323 s each on 16 vCPUs (AMD EPYC, AMD EPYC 9755, Intel Xeon, Intel Xeon 6975P-C).", "search for low forms with the learned potential PET-MAD and D3(BJ), 9 runs (101 to 123 atoms): 1,501 to 6,812 s each on 16 vCPUs (AMD EPYC, Intel Xeon).", "search for low forms with the learned potential PET-MAD and D3(BJ), 2 runs (99 atoms): 2,168 to 2,262 s each on 32 vCPUs (AMD EPYC).", "rev-vdW-DF2 single point in our DFT code, with a search for lower electronic states, 5 runs (99 to 123 atoms): 28 to 135 s each on 16 vCPUs (AMD EPYC, AMD EPYC 9755, Intel Xeon).", "RPBE single point in our DFT code, with a search for lower electronic states, 5 runs (99 to 123 atoms): 36 to 96 s each on 16 vCPUs (AMD EPYC, AMD EPYC 9755, Intel Xeon).", "HSE06-D3(BJ) single point in our DFT code, with a search for lower electronic states (99 atoms): 18 s on one H200.", "ωB97M-V single point in our DFT code, with a search for lower electronic states (99 atoms): 24 s on one H200.", "HSE06-D3(BJ) single point in our DFT code, with a search for lower electronic states, 2 runs (115 to 123 atoms): 15 s each on one H100.", "ωB97M-V single point in our DFT code, with a search for lower electronic states, 2 runs (115 to 123 atoms): 24 to 26 s each on one H100.", "search for a molecule's low forms with the learned potential OrbMol-v2, 2 runs (8 to 22 atoms): 14 to 65 s each on 8 vCPUs (AMD EPYC, Intel Xeon).", "r²SCAN+rVV10 relaxation of a molecule in our DFT code, with the learned potential OrbMol-v2 choosing the steps, 2 runs (8 to 22 atoms): 18 to 75 s each on 16 vCPUs (AMD EPYC, Intel Xeon).", "r²SCAN+rVV10 single point of a molecule in our DFT code, with a search for lower electronic states (8 atoms): 40 s on 8 vCPUs (AMD EPYC).", "rev-vdW-DF2 single point of a molecule in our DFT code, with a search for lower electronic states (8 atoms): 25 s on 8 vCPUs (AMD EPYC).", "RPBE single point of a molecule in our DFT code, with a search for lower electronic states (8 atoms): 12 s on 8 vCPUs (AMD EPYC).", "HSE06-D3(BJ) single point of a molecule in our DFT code, with a search for lower electronic states (8 atoms): 28 s on 8 vCPUs (AMD EPYC).", "ωB97M-V single point of a molecule in our DFT code, with a search for lower electronic states (8 atoms): 117 s on 8 vCPUs (AMD EPYC).", "HSE06-D3(BJ) single point in our DFT code, with a search for lower electronic states, 2 runs (101 atoms): 112 to 121 s each on 16 vCPUs (AMD EPYC).", "ωB97M-V single point in our DFT code, with a search for lower electronic states, 2 runs (101 atoms): 477 to 789 s each on 16 vCPUs (AMD EPYC, Intel Xeon).", "r²SCAN+rVV10 single point of a molecule in our DFT code, with a search for lower electronic states (22 atoms): 110 s on 16 vCPUs (Intel Xeon).", "rev-vdW-DF2 single point of a molecule in our DFT code, with a search for lower electronic states (22 atoms): 52 s on 16 vCPUs (Intel Xeon).", "RPBE single point of a molecule in our DFT code, with a search for lower electronic states (22 atoms): 26 s on 16 vCPUs (Intel Xeon).", "HSE06-D3(BJ) single point of a molecule in our DFT code, with a search for lower electronic states (22 atoms): 84 s on 16 vCPUs (Intel Xeon).", "ωB97M-V single point of a molecule in our DFT code, with a search for lower electronic states (22 atoms): 206 s on 16 vCPUs (Intel Xeon)."]}